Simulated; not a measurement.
{"formula": "Zr4CoP", "space_group": "P4/mcc", "property": "phonon-limited electrical resistivity", "method": {"name": "An attempt at harmonic phonons and their coupling to the electrons by linear response in r²SCAN, without spin–orbit coupling, and then at the Boltzmann equation, whose result our own script scales to the converged plasma energy", "program": "dft", "known_error": "In our tests it gave 0.35 to 1.6 times the measured resistivities of 37 compounds, and typically 0.85 times."}, "notes": ["The DFT code relaxed the crystal again in r²SCAN, where its volume is the same. Linear response gave its harmonic phonons and their coupling to the electrons, on a mesh that stands for a supercell 13 Å wide. The electrons' smearing of 0.4 eV, with which the phonons were calculated, can hide a weak charge-density wave. For the sums over the Fermi surface, the phonons and their coupling were interpolated onto a much denser mesh.", "Spin fluctuations are left out, and if they are strong here they would add to the resistivity.", "The remaining notes are on the crystal's structure and ground state.", "r²SCAN puts the magnetic metals Cr, Fe and Co too low in energy beside many of their compounds, so one that has been made can seem unstable, most of all where that element is among its competing phases."], "caution": "Some of these results are doubtful; see the notes after them.", "values": {"resistivity_300K_microohm_cm": null}, "structure": {"cell": {"a": 6.387, "c": 5.46}, "sites": [["Zr", "8m", 0.1592, 0.3307, 0], ["Co", "2a", 0, 0, 0.25], ["P", "2c", 0.5, 0.5, 0.25]], "relaxed_in": "r²SCAN", "starting_structure": "a calculated one from the Materials Project"}, "ground_state": {"method": "r²SCAN", "program": "dft", "energy_above_hull_meV_per_atom": 117, "magnetic_order": "ferrimagnetic", "kind_of_order_is_decided_in_this_method": false}, "notes_on_the_results": {"notes": ["No value is given. The ground state has moments, which a run in PBEsol didn't keep, and this calculation is of the crystal without them.", "Its Fermi surface has features that are too fine for the mesh. There were 2 runs, in which the phonons' mesh, the k-points and the Fermi surface's mesh stood for supercells of the following widths. At 13, 38 and 102 Å, the Fermi surface wasn't well resolved, and λ was 0.63. At 13, 38 and 153 Å, the same happened. No larger mesh was tried, by our limits on a calculation's memory and time. The run's numbers follow all the same. They may be far off.", "By the Boltzmann equation, phonons give a perfect crystal 114 μΩ cm at 300 K, as the inverse of its mean conductivity. It is 155 in the plane of a and b, and 74.9 along c.", "Carriers, in r²SCAN: a plasma energy of 2.78 eV, 0.90 states per eV per atom at the Fermi level, and a root mean square speed of 0.25 × 10⁶ m/s. The plasma energy is a root mean square over directions. It is 2.31 in the plane of a and b, and 3.54 along c.", "Scattering: λ = 0.63, and λ_tr = 0.67 with each collision counted by how much it turns the current. Half of λ_tr comes from phonons under 16.5 meV. The lifetime, by Drude's formula, is 5.55 fs.", "In μΩ cm, the resistivity is 1207 λ_tr over the square of the plasma energy in eV, times 0.96 for how fully 300 K excites the phonons, and times 1.13 for the rest: the current favours the states that scatter least, and the bands change within kT of the Fermi level. With only the temperature and the phonons' excitation changed, as in Ziman's formula, it rises by 0.360% per K at 300 K, and falls to 18.5 μΩ cm at 77 K, where that formula errs high. Half of the resistivity at 77 K comes from phonons under 14.6 meV.", "The mean free path, weighted by the current, is 1.95 nm. That is so short that a real crystal's resistivity would begin to saturate, below this value. A square wire 8 nm wide along c, the best of three directions at right angles, would have 81.6 μΩ cm, if its walls scatter every electron diffusely. Wires in other directions may differ: in our two tests on cubic metals, they gave up to 7% more in NiAl, and about twice as much in ReO₃.", "By Drude's formula, the resistivity is scaled from the plasma energy on the Fermi surface's mesh to the converged one. The mean free path isn't scaled, and its change with the mesh isn't given. With an eighth of the points on the mesh for the Fermi surface, the resistivity comes out within 1%, and the wire's differs by under 1%. The density of states on the mesh for the Fermi surface is 11% below the converged one, so λ is probably about as much too low. The figure that is given for the states at the Fermi level is the converged one, and not the mesh's. These numbers are from the run at 13, 38 and 153 Å. At q = (0.5, 0, 0) and q = (0.5, 0, 0.5) in the reciprocal axes of the cell that is given, where a distortion would double the primitive cell, the phonons are merely interpolated, so an instability there could be missed.", "The remaining notes are on the crystal's structure and ground state.", "The magnetic order is undecided, since the lowest states are too close to rank with confidence. DFT often gives a metal weak moments that the real one lacks, so this one's may not be real."]}, "run_times": {"this_property": ["r²SCAN single point, 2 runs (12 atoms): 11 s (48 k-points) and 29 s (384 k-points) on 4 vCPUs (AMD EPYC).", "r²SCAN relaxation (12 atoms, 160 k-points, 4 steps): 10 s on 16 vCPUs (AMD EPYC).", "r²SCAN DFPT electron–phonon coupling with its ground state, Boltzmann resistivity and Eliashberg equations, 2 runs (12 atoms, 216 k-points, 8-point q-mesh): 42 min (4,096-point fine k- and q-mesh) and 60 min (13,824-point fine k- and q-mesh) on 60 vCPUs (Intel Xeon).", "Together these used 103 vCPU-hours."]}}